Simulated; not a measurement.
{"formula": "Mg2V2O7", "space_group": "P2_1/c", "property": "point defect", "of": {"defect": "O vacancy", "site": ["O", "4e", 0.2519, 0.1406, 0.6845]}, "method": {"name": "HSE06 supercell at one k-point, with the atoms held where r²SCAN left them after a search in PBEsol, and corrected for its size, with a higher spin's energy counted from its closed shell's by a second code", "program": "VASP 6.6.1, with our DFT code for the band gap and the permittivities, our DFT code for the energy of a higher spin against its closed shell, and pydefect 0.10.1 for the correction", "known_error": "Seven anion vacancies' levels were 0.5 eV from measured ones on average. None of those checks against measurement had a state whose energy was counted from its closed shell's by a second code, as one is here."}, "notes": ["In such a compound of V, HSE06's gap may be too wide as well as too narrow, and the levels' depths err with it.", "The remaining notes are on the crystal's structure and ground state.", "In our tests on thirteen oxides of pentavalent V, the gap in r²SCAN was from 13% narrower than the measured one to 30% wider, and more often wider."], "caution": "Some of these results are doubtful; see the notes after them.", "structure": {"cell": {"a": 6.602, "b": 8.388, "c": 9.457, "beta": 100.71}, "sites": [["Mg", "4e", 0.1469, 0.1215, 0.4637], ["Mg", "4e", 0.3077, 0.1105, 0.1811], ["V", "4e", 0.1931, 0.02, 0.8143], ["V", "4e", 0.3595, 0.7419, 0.0308], ["O", "4e", 0.0288, 0.0781, 0.2472], ["O", "4e", 0.149, 0.6216, 0.9956], ["O", "4e", 0.1718, 0.1309, 0.9598], ["O", "4e", 0.2519, 0.1406, 0.6845], ["O", "4e", 0.3226, 0.6278, 0.652], ["O", "4e", 0.3917, 0.6297, 0.3767], ["O", "4e", 0.4295, 0.1307, 0.399]], "relaxed_in": "r²SCAN", "starting_structure": "a measured one from the Crystallography Open Database"}, "values": {"host_band_gap_eV": 4.78, "stable_charges": [2, 1, 0], "further_charges_may_be_stable": true, "transition_levels": [{"charges": "+2/+1", "above_valence_band_eV": 2.34, "below_conduction_band_eV": 2.44}, {"charges": "+1/0", "above_valence_band_eV": 3.05, "below_conduction_band_eV": 1.73}]}, "ground_state": {"method": "r²SCAN", "program": "our DFT code", "energy_above_hull_meV_per_atom": 0, "magnetic_order": "none"}, "notes_on_the_results": {"notes": ["Charges from +2 to 0 were calculated, in a supercell of 88 atoms whose images lie 10.5 Å apart. There, at one mean-value k-point, away from Γ, VASP relaxed nine defect structures with PBEsol, and then, with r²SCAN, the best at each charge that the defect held. A relaxation stops, often at its first step in the second functional, once it is predicted to gain under 4 meV more in the first or 8 meV in the second, and that gain is counted. One that runs out of steps may have up to 50 meV left. The size correction (after Kumagai and Oba) uses a static permittivity of 7.2 to 9.2 by axis. Of three sites it is on the one that is lowest at a charge of +2, by 0.90 and 0.94 eV in PBEsol. Its other charges were started only there, and on another site its levels may differ. Of the seven sites that O has, only three were calculated.", "VASP then ran HSE06 on three of the defect's structures and on the perfect cell, with the atoms held. Those are the states that were stable in r²SCAN or might become so, and the hybrid hasn't tested any other charge. The valence-band top is the perfect cell's highest level, moved by r²SCAN's step from its k-point to the true top, and the gap of 4.8 eV is HSE06's by our DFT code.", "As the Fermi level rises through the gap, the defect's charge goes from +2 to +1, then 0. (+2/+1) lies 2.34 eV above the valence-band top and 2.44 eV below the conduction-band bottom. (+1/0) lies 3.05 eV above the valence-band top and 1.73 eV below the conduction-band bottom. No negative state was found to be stable in the gap.", "Counting from the valence-band top, the study from r²SCAN's energies, in the same gap, has (+2/+1) at 2.49 eV; (+1/0) at 3.53 eV.", "At a charge of +2, one O atom nearby moves 2.7 Å, into the empty site (so that the vacancy is then on that atom's site), and then has 1 V at 1.66 Å. At a charge of +1, with one unpaired electron and 82% of the atoms' spin on one V, one O atom nearby moves 2.8 Å, into the empty site (so that the vacancy is then on that atom's site), and then has 1 V at 1.70 Å and 1 Mg at 2.06 Å. At a charge of 0, with two unpaired electrons and 89% of the atoms' spin on two V, one O atom nearby moves 2.9 Å, into the empty site (so that the vacancy is then on that atom's site), and then has 1 V at 1.72 Å and 2 Mg at 2.00 to 2.07 Å.", "Where a closed shell's last filled and first empty orbitals lay close in energy and were at least partly localised, our DFT code relaxed it in r²SCAN both without spin and as a triplet. For the charge of 0, where they lay 0.68 eV apart, the triplet was then relaxed in VASP too, and there it lies 0.05 eV lower than the closed shell, and so takes its place. So the spin at 0 is unsure in r²SCAN. Our DFT code then ran HSE06 on both spins, each held at its own structure in r²SCAN. The higher spin's energy is VASP's for the closed shell plus our DFT code's difference, and its atoms' spins are our DFT code's, by Hirshfeld's partition. In HSE06 the triplet at 0 is 0.72 eV lower than the closed shell, and takes its place. No state with opposed spins and no net moment was sought.", "At a charge of +2, HSE06 leaves a force of 0.9 eV/Å, net of any in the perfect cell, on an atom, so that state might gain up to some tenths of an eV by relaxing.", "No run was made at a negative charge, since the search stops where PBEsol shows no level of the defect's own for more electrons, so such a state isn't ruled out.", "Each charge's spin was chosen at a k-point that splits degenerate levels, and in PBEsol unless another came close there or a triplet was run as above, so a higher one may be the true one. At a charge of +2, +1 and 0 the vacancy has moved from the site that is named to a neighbouring one, which may be of another kind. Only the nearest neighbours are listed, so longer bonds may be left out."]}, "run_times": {"this_property": ["Our DFT code, r²SCAN single point (44 atoms, 24 k-points): 8 s on 16 vCPUs (AMD EPYC).", "Our DFT code, HSE06 single point with band energies (44 atoms, 12 k-points, bands at 3 k-points): 3.8 min on 16 vCPUs (AMD EPYC).", "Our DFT code, r²SCAN single point with band energies (44 atoms, 36 k-points, bands at 4 k-points): 12 s on 16 vCPUs (AMD EPYC).", "Our DFT code, r²SCAN DFPT Γ-point phonons, permittivity and Born charges with their ground state (44 atoms, 24 k-points, further k-points of its own for the field's response): 3.5 min on 16 vCPUs (AMD EPYC).", "pydefect, finite-size charge corrections, 10 runs: 2 to 3 s each on 4 vCPUs, summing to 26 s.", "Our DFT code, r²SCAN relaxation of a supercell's atoms, to compare its spins, 2 runs (87 atoms, 1 k-point): 94 s (2 steps) and 8.7 min (spin-polarised, 5 steps) on 4 vCPUs (Intel Xeon).", "Our DFT code, HSE06 single point of a supercell, to compare its spins, 2 runs (87 atoms, 1 k-point): 3.8 min and 18 min (spin-polarised) on 4 vCPUs (Intel Xeon).", "Its runs, timed or not, include those on the perfect crystal, and the semilocal search for the defect's structures."]}}